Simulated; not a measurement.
{"formula": "La2CoRu", "space_group": "P2_1/m", "property": "magnetic ordering temperature, exchange couplings and magnons", "method": {"name": "r²SCAN linear response, with a classical Monte Carlo", "program": "The DFT code and UppASD 6.0.2"}, "notes": ["These values belong to the calculated collinear order, which may well not be the real one, and another order would have others.", "The spins are turned slightly, with all the electrons free to relax, and the energy is mapped on E = −Σ J e·e over pairs of unit vectors, so a positive J favours parallel spins.", "The Curie–Weiss temperature is much rougher than an ordering temperature, and can have the wrong sign where couplings compete.", "A coupling's neighbours are the number of such pairs that an atom of its first site has, on average.", "An element's sites are numbered as they come in the structure.", "The remaining notes are on the crystal's structure and ground state.", "r²SCAN puts the magnetic metals Cr, Fe and Co too low in energy beside many of their compounds, so one that has been made can seem unstable, most of all where that element is among its competing phases.", "r²SCAN can give a metal moments that are too large, or that the real one lacks, and can choose the wrong order."], "caution": "Some of these results are doubtful; see the notes after them.", "structure": {"cell": {"a": 6.213, "b": 4.085, "c": 8.548, "beta": 113.83}, "sites": [["La", "2e", 0.2044, 0.25, 0.4264], ["La", "2e", 0.7113, 0.25, 0.9331], ["Co", "2e", 0.6743, 0.25, 0.2765], ["Ru", "2e", 0.1608, 0.25, 0.7773]], "relaxed_in": "r²SCAN", "starting_structure": "a calculated one from the Alexandria database"}, "values": {"neel_temperature_K": 244, "mean_field_temperature_K": 350, "curie_weiss_temperature_K": 249, "model_keeps_the_order": true, "magnon_bandwidth_meV": 217, "fastest_magnon_speed_km_per_s": 41, "slowest_magnon_speed_km_per_s": 9.6, "mean_spins_with_what_they_induce_μB": {"Co": 1.39}, "chief_couplings": [{"pair": "Co–Co", "distance_Å": 4.09, "neighbours": 2, "spins": "parallel", "J_meV": 24.7}, {"pair": "Co–Co", "distance_Å": 4.79, "neighbours": 2, "spins": "parallel", "J_meV": 1.7}, {"pair": "Co–Co", "distance_Å": 5.49, "neighbours": 2, "spins": "opposed", "J_meV": -3.1}, {"pair": "Co–Co", "distance_Å": 7.44, "neighbours": 4, "spins": "opposed", "J_meV": -1.4}, {"pair": "Co–Co", "distance_Å": 7.49, "neighbours": 2, "spins": "parallel", "J_meV": 7.1}, {"pair": "Co–Co", "distance_Å": 7.5, "neighbours": 2, "spins": "parallel", "J_meV": 5.4}, {"pair": "Co–Co", "distance_Å": 8.29, "neighbours": 2, "spins": "parallel", "J_meV": -2.8}]}, "ground_state": {"method": "r²SCAN", "program": "dft", "energy_above_hull_meV_per_atom": 165, "magnetic_order": "antiferromagnetic"}, "notes_on_the_results": {"notes": ["In this calculation it is a metal. The moments on La1 (0.11 μB), La2 (0.21 μB) and Ru (0.48 μB) count as induced, and not as spins. Induced moments are by Hirshfeld's partitioning.", "All of one atom's couplings add up to: Co +90.6 meV. In such a sum each counts as positive where it favours this order. The model fades them out between 12 and 24 Å, and each sum is of the faded ones, though the chief couplings are given whole. In the model, parallel spins lie 13 meV per spin above this order, with the structure held.", "In the model this order is stable against every small turn, so no spiral, canting or other order lies lower.", "The magnons are from linear spin-wave theory without anisotropy. The higher magnons would be broadened by the electrons' spin flips.", "The response is on a k-mesh of 294 points, with a smearing of 0.1 eV.", "A metal's distant couplings converge slowly. In our test on 142 metals of up to 16 atoms, by the force theorem, a k-mesh 1.5 times as fine, with the couplings faded out by 36 Å, changed the mean-field temperature by a median 1%. It changed those stiffnesses and magnon speeds that we would give as values by a median 3%, and one in ten by over 14%, and it reversed the order's stability against small turns in 9 of the metals."]}, "run_times": {"this_property": ["r²SCAN single point (16 atoms, 48 k-points, spin-polarised, light settings): 19 s on 16 vCPUs (Intel Xeon).", "r²SCAN single point with exchange couplings (16 atoms, 294 k-points, spin-polarised): 9.7 min on 60 vCPUs (Intel Xeon).", "UppASD, classical Heisenberg Monte Carlo temperature scan with the model's ground state and spin waves (4 spins and 1,180 couplings per cell, supercells of some thousands of spins): 4.7 min on 2 vCPUs (AMD EPYC).", "Together these used 9.9 vCPU-hours."]}}